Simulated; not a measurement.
{"formula": "Ca2TeSe", "space_group": "R-3m", "property": "band gap", "method": {"name": "HSE06, without phonons or spin–orbit coupling, but for the values that name the coupling", "program": "dft", "known_error": "In our tests on 150 semiconductors to which it gave 1 to 4 eV, HSE06 missed the measured gap by 0.3 eV on average, and was up to about 1 eV too narrow in ionic ones."}, "notes": ["The change that spin–orbit coupling makes to the gap is from HSE06 made self-consistent with it.", "In our tests on 16 gaps under 4 eV, HSE06 with the coupling was 0.2 eV narrower than measured on average, and it can be 1 eV narrower in an ionic crystal.", "Coordinates of k are in the reciprocal axes of the conventional cell."], "values": {"band_gap_eV": 2.31, "gap_type": "indirect", "valence_top_at": "Γ", "conduction_bottom_at": "zone-boundary point k = (0, 0.5, 1)", "least_direct_gap_eV": 3.29, "least_direct_gap_at": "zone-boundary point k = (0, 0.5, 1)", "band_gap_with_spin_orbit_eV": 2.03, "least_direct_gap_with_spin_orbit_eV": 3.17}, "structure": {"cell": {"a": 4.328, "c": 21.281}, "sites": [["Ca", "6c", 0, 0, 0.2445], ["Te", "3a", 0, 0, 0], ["Se", "3b", 0, 0, 0.5]], "relaxed_in": "r²SCAN+rVV10", "starting_structure": "a calculated one from the Alexandria database"}, "ground_state": {"method": "r²SCAN+rVV10", "program": "dft", "energy_above_hull_meV_per_atom": 21, "band_gap_eV": 1.88, "band_gap_with_spin_orbit_eV": 1.63, "magnetic_order": "none"}, "run_times": {"this_property": ["HSE06 single point with band energies (4 atoms, 108 k-points, bands at 1 k-point): 10 s on 16 vCPUs (AMD EPYC).", "HSE06 single point (4 atoms, 32 k-points): 5 s on 16 vCPUs (AMD EPYC).", "HSE06+SOC single point (4 atoms, 32 k-points): 21 s on 16 vCPUs (AMD EPYC).", "Together these used 9.6 vCPU-minutes."]}}